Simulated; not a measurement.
{"formula": "In3AsP2", "space_group": "Cc", "property": "surface energy and band edges", "of": {"face": "(1 1 0)", "terminations": ["half a plane of As, with In at 0.76 Å beneath it as cut", "half a plane of As, with In at 0.25 Å and P at 1.01 Å beneath it as cut"]}, "method": {"name": "r²SCAN+rVV10 on a slab", "program": "dft"}, "notes": ["The cut leaves half of one plane on each side, and a face that ends in a whole plane can have very different values.", "The cut breaks 5.7 In–As (2.62 to 2.63 Å) and 3.8 In–P (2.55 to 2.56 Å) bonds per nm², for the two new faces together.", "The slab's two sides differ, so its energy and stress are their means, and any pair of numbers is in the order of the terminations.", "The slab is bare and stoichiometric. A learned potential (PET-OMat) chose its cut."], "caution": "Some of these results are doubtful; see the notes after them.", "values": {"mean_surface_energy_J_per_m2": null, "ionisation_energy_eV": null, "electron_affinity_eV": null}, "structure": {"cell": {"a": 7.286, "b": 12.624, "c": 7.284, "beta": 109.45}, "sites": [["In", "4a", 0, 0.083, 0], ["In", "4a", 0.0097, 0.2459, 0.5008], ["In", "4a", 0.0118, 0.4124, 0.0086], ["As", "4a", 0.3821, 0.0842, 0.1275], ["P", "4a", 0.3819, 0.2517, 0.6285], ["P", "4a", 0.3825, 0.417, 0.1282]], "relaxed_in": "r²SCAN+rVV10", "starting_structure": "a calculated one from the Alexandria database", "slab": {"atoms": 72, "thickness_A": 18.1, "surface_cell": {"a": 7.29, "b": 14.57, "gamma": 80.4}}}, "ground_state": {"method": "r²SCAN+rVV10", "program": "dft", "energy_above_hull_meV_per_atom": 2, "magnetic_order": "none"}, "notes_on_the_results": {"notes": ["As cut, the slab has an electric field inside, from a polar cut or from charge that passes between its sides, and it wasn't relaxed. Another termination of this face needn't have one. Such a field tilts a slab's levels, and makes its energy depend on its thickness. So its figures are unreliable, and none is given as a value.", "The remaining notes are on the crystal's structure and ground state.", "At its size, the gap in r²SCAN+rVV10 is typically 20 to 40% too narrow, by our tests, and can be under half the real one."], "on_the_method": {"known_error": "None applies, since it gives no value."}}, "run_times": {"this_property": ["The learned potential PET-OMat, first guess at the structure, which DFT may not use (12 atoms): 8 s on 4 vCPUs (AMD EPYC).", "The learned potential PET-OMat, screening and relaxations of candidate slabs, 5 runs (at most 128 atoms): from 47 s (1 face) to 4.8 min (15 faces) on 16 vCPUs (AMD EPYC), summing to 9.2 min.", "r²SCAN+rVV10 relaxation in a fixed cell, 4 runs (cell with vacuum): from 29 s (24 atoms, 16 k-points, 4 steps) to 2.8 min (96 atoms, 4 k-points, 4 steps) on 16 vCPUs (AMD EPYC), summing to 5.5 min.", "r²SCAN+rVV10 single point, 25 runs: from 16 s (12 atoms, 112 k-points) to 4.2 min (72 atoms, 32 k-points, cell with vacuum) on 16 vCPUs (AMD EPYC), summing to 33 min.", "r²SCAN+rVV10 single point, 4 runs: from 19 s (12 atoms, 80 k-points) to 83 s (24 atoms, 9 k-points, cell with vacuum) on 4 vCPUs, summing to 2.8 min.", "r²SCAN+rVV10 single point with band energies, 2 runs (cell with vacuum): 64 s (36 atoms, 16 k-points, bands at 20 k-points) and 3.7 min (96 atoms, 9 k-points, bands at 12 k-points) on 16 vCPUs (AMD EPYC).", "r²SCAN+rVV10 single point with band energies, 2 runs (12 atoms, bands at 1 k-point): 16 s (4×4×4 k-mesh) and 18 s (60 k-points) on 4 vCPUs (AMD EPYC).", "HSE06 single point (12 atoms, 60 k-points): 45 s on 16 vCPUs (AMD EPYC).", "HSE06 single point (24 atoms, 9 k-points, cell with vacuum): 5.5 min on 16 vCPUs (AMD EPYC).", "HSE06 single point (60 atoms, 4 k-points, cell with vacuum): 36 min on 32 vCPUs (AMD EPYC).", "Together these used 35 vCPU-hours.", "These runs were for 8 cuts of its faces together."]}}